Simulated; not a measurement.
{"material": "amorphous SiO₂/largely crystalline HfO₂ with an oxide layer of 75% B and 25% Hg", "family": "dipole layers between amorphous silica and largely crystalline hafnia", "design": {"dopant": "Hg", "codopant": "B", "share": 75}, "added_cations_1e14_per_cm2": {"B": 5.44, "Hg": 1.81}, "method": "Learned potentials made this structure. NEP89 quenched the two films, and PET-MAD relaxed them, and then, with every mass set to 25 u, melted the middle of the stack at 5000 K, held it at 3200 K for 4.5 ps, cooled it to 1400 K in 9 ps and then to 100 K, and relaxed it. r²SCAN at 500 eV (PAW, Γ point, dipole correction) then relaxed it for up to 12 steps, towards 0.12 eV/Å. Atoms tagged 0 stayed where the potentials put them, and those tagged 2 moved as one body. The undoped stacks' and crystalline oxides' values were calculated beforehand in the DFT code, with the same PAW files. A threshold shift is the vacuum step of a blank, which is the same stack with a layer of HfO₂, less this stack's.", "check_against_measurements": "This method missed its check: for six elements, differences between mean shifts were 0.32 V off, where 0.25 was allowed and predicting no change gives 0.44. That supports a large change's direction, and not its size. The other quantities are unchecked. No measured shift was compared for B. No measured shift was compared for Hg.", "limits": "There is no silicon channel, gate metal or fixed charge, and the layer was put at the interface by hand. The potentials have no explicit long-range electrostatics. PET-MAD's energies favour large dipoles more than r²SCAN's do, so it probably exaggerates differences between layers. The slab's free faces can set its gap. The melt's height is fixed by an assumed volume for each oxide, which the added thickness mostly repeats.", "note": "This is one small glass. Its step scatters from glass to glass by 0.6 to 1.2 V, depending on the layer, so only the mean of many is a prediction. A state's shares are as the DFT code divides it among the atoms, and another division would give other shares.", "zero_of_the_shifts": "The blank only adds HfO₂ to HfO₂, which should shift nothing, yet its vacuum step lies 0.26 ± 0.05 V from that of the stack with no layer, for an unknown cause. So the zero of these shifts is unsure by about that much, and those from the blank were mostly more negative than the measured ones.", "threshold_shift_of_all_cells_V": {"mean": -0.563, "standard_error": 0.1, "cells": 96, "mean_from_the_stack_with_no_layer": -0.303}, "r2SCAN": {"vacuum_step_hafnia_less_silica_eV": -0.766, "slab_gap_eV": 2.849, "highest_filled_state_shares": {"O": 0.96, "Si": 0.0, "Hf": 0.04, "B": 0.0, "Hg": 0.0}, "lowest_empty_state_shares": {"O": 0.46, "Si": 0.01, "Hf": 0.04, "B": 0.03, "Hg": 0.47}, "threshold_shift_V": -0.585, "largest_force_left_eV_per_angstrom": 0.112, "dopants": {"B": {"effective_coordination_number": 2.8, "oxygen_bond_angstrom": 1.352, "share_of_its_oxygens_on_Si": 0.21, "share_of_its_oxygens_on_Hf": 0.57}, "Hg": {"effective_coordination_number": 2.03, "oxygen_bond_angstrom": 2.024, "share_of_its_oxygens_on_Si": 0.33, "share_of_its_oxygens_on_Hf": 0.67}}, "Si_O_Si_bridges": 46, "oxygens_on_one_Si": 4, "O_O_bonds": 0}, "structure_from_the_learned_potentials": {"cell_angstrom": [10.5, 10.5, 29.0], "elements": "O O O O Si O O Si O Si O Si O O O O O Si Si O O Si Si Si O Si O O O Si O O O Si Si O O O Si O Si O O Si O Si O O Si O O O O O Si O O O O O O Si O Si Si O O O Si O O Si O O Hf O O O O O Hf O Hf Hf O O O Hf Hf O Hf Hf O O Hf Hf O O O O O O O O O Hf O O Hf Hf O O O O O O O Hf O O O Hf Hf Hf O Hf Hf O O O Hf O O O Hf O O O Hf O Hf O Hf O B O O O Hg O O O B O O B O B B O B O Hg", "tags": "1110101011001110101010100111111101010000011100000000000110011100111100011122121222121121222221111111221212212122121121211121112222122112211121221111111111111111111", "positions_angstrom": [[3.102, 5.35, 11.737], [8.043, 8.316, 9.978], [9.65, 2.302, 12.262], [5.884, 2.443, 5.744], [0.673, 2.154, 11.759], [0.564, 1.267, 5.658], [7.043, 2.441, 12.56], [8.22, 1.629, 8.544], [8.832, 5.908, 9.422], [4.146, 5.157, 10.504], [4.979, 0.571, 7.509], [3.121, 4.092, 7.926], [5.307, 1.995, 14.594], [1.472, 9.807, 10.336], [1.416, 8.827, 13.08], [8.508, 2.124, 5.504], [9.789, 9.508, 11.734], [9.2, 8.319, 6.121], [1.491, 8.473, 9.312], [8.0, 7.351, 5.515], [5.599, 1.088, 9.99], [5.835, 0.018, 8.762], [9.392, 8.186, 10.911], [1.862, 1.843, 9.021], [3.276, 1.653, 5.875], [4.42, 7.702, 9.322], [8.267, 2.041, 10.103], [3.166, 5.012, 9.229], [0.41, 5.126, 11.007], [1.577, 4.932, 12.134], [8.348, 4.37, 11.421], [0.172, 7.771, 9.949], [7.012, 6.582, 7.792], [9.332, 5.526, 10.918], [3.934, 6.487, 6.413], [2.92, 7.94, 9.862], [9.583, 1.3, 7.74], [5.411, 6.386, 5.719], [4.66, 1.943, 6.693], [0.157, 7.94, 5.472], [6.974, 6.236, 6.19], [1.226, 0.801, 12.435], [3.178, 1.904, 9.945], [8.276, 2.765, 11.564], [1.915, 0.639, 7.929], [9.534, 1.0, 6.137], [1.792, 3.168, 8.058], [2.84, 7.321, 5.554], [8.152, 7.243, 8.752], [7.395, 0.229, 8.356], [2.162, 9.77, 5.668], [4.149, 7.168, 7.855], [7.429, 4.682, 5.872], [3.195, 5.057, 6.638], [1.643, 8.293, 6.051], [4.515, 2.091, 12.22], [5.031, 6.526, 10.291], [9.048, 9.944, 5.87], [7.467, 2.858, 7.786], [9.164, 6.875, 11.843], [5.045, 3.797, 10.474], [5.591, 2.839, 13.203], [4.41, 3.12, 7.782], [1.981, 0.748, 6.284], [4.606, 2.205, 10.614], [0.672, 1.996, 10.124], [5.363, 9.032, 9.218], [1.597, 3.332, 12.36], [7.337, 3.072, 6.178], [9.196, 7.953, 7.724], [1.437, 8.235, 7.648], [0.905, 9.833, 11.89], [2.636, 3.175, 17.611], [2.306, 5.889, 17.817], [2.274, 0.459, 23.1], [0.522, 6.858, 23.525], [1.03, 2.386, 15.999], [2.278, 9.706, 21.516], [3.979, 0.482, 19.441], [5.775, 9.713, 21.513], [9.273, 0.461, 23.098], [5.774, 7.186, 21.714], [9.112, 9.643, 19.376], [5.774, 0.463, 23.097], [7.381, 8.831, 16.036], [5.892, 3.232, 17.975], [5.774, 1.936, 21.707], [0.293, 0.635, 16.522], [7.525, 8.3, 21.996], [7.525, 4.418, 23.47], [5.774, 5.713, 23.102], [0.526, 3.046, 21.998], [4.026, 4.417, 23.473], [3.968, 3.193, 19.826], [7.336, 7.276, 17.734], [7.622, 1.938, 18.383], [5.679, 5.988, 17.716], [0.69, 7.557, 14.991], [5.618, 8.496, 17.908], [7.721, 5.789, 19.183], [0.524, 4.416, 23.47], [9.275, 7.181, 21.704], [2.323, 8.402, 17.909], [7.527, 6.86, 23.524], [9.321, 8.161, 17.954], [7.525, 3.05, 21.996], [2.274, 7.179, 21.71], [7.557, 0.49, 19.822], [4.023, 8.298, 22.0], [9.409, 4.494, 19.251], [7.525, 9.668, 23.472], [0.523, 9.665, 23.467], [7.563, 3.303, 19.92], [2.274, 1.929, 21.709], [4.02, 8.469, 19.866], [4.07, 5.707, 19.648], [4.022, 6.859, 23.528], [4.0, 7.092, 18.163], [9.276, 1.932, 21.709], [10.023, 5.612, 17.399], [7.455, 8.476, 19.74], [2.264, 4.514, 19.364], [4.024, 3.049, 21.998], [5.794, 9.857, 19.39], [8.995, 3.221, 17.802], [2.33, 9.754, 19.398], [2.274, 5.709, 23.102], [5.774, 4.464, 21.515], [4.024, 1.609, 23.524], [4.026, 9.667, 23.474], [4.304, 1.999, 18.188], [7.523, 1.61, 23.522], [9.272, 9.709, 21.514], [0.59, 3.354, 19.842], [5.917, 4.737, 19.344], [9.275, 4.458, 21.512], [0.524, 1.607, 23.528], [0.556, 5.894, 19.699], [0.655, 7.151, 18.208], [0.514, 8.723, 19.832], [9.274, 5.712, 23.096], [10.023, 5.51, 15.025], [0.525, 8.295, 21.996], [2.277, 4.458, 21.517], [8.245, 9.658, 15.662], [9.185, 0.516, 17.88], [1.254, 5.812, 13.446], [3.255, 3.039, 15.34], [4.787, 5.858, 14.666], [9.12, 10.492, 15.293], [8.045, 6.142, 16.225], [1.381, 0.448, 18.156], [9.317, 5.736, 16.199], [5.448, 4.42, 13.436], [3.872, 0.97, 16.206], [2.228, 2.897, 16.313], [4.078, 7.352, 15.861], [1.122, 8.767, 14.448], [4.152, 1.998, 15.295], [1.253, 9.817, 15.306], [0.473, 6.287, 14.457], [5.965, 0.75, 17.877], [4.163, 9.419, 15.837]]}, "structure_after_r2SCAN": {"cell_angstrom": [10.5, 10.5, 29.0], "elements": "O O O O Si O O Si O Si O Si O O O O O Si Si O O Si Si Si O Si O O O Si O O O Si Si O O O Si O Si O O Si O Si O O Si O O O O O Si O O O O O O Si O Si Si O O O Si O O Si O O Hf O O O O O Hf O Hf Hf O O O Hf Hf O Hf Hf O O Hf Hf O O O O O O O O O Hf O O Hf Hf O O O O O O O Hf O O O Hf Hf Hf O Hf Hf O O O Hf O O O Hf O O O Hf O Hf O Hf O B O O O Hg O O O B O O B O B B O B O Hg", "tags": "1110101011001110101010100111111101010000011100000000000110011100111100011122121222121121222221111111221212212122121121211121112222122112211121221111111111111111111", "positions_angstrom": [[3.235, 5.249, 11.699], [8.052, 8.287, 9.998], [9.743, 2.229, 12.286], [5.884, 2.443, 5.744], [0.753, 2.066, 11.771], [0.564, 1.267, 5.658], [7.149, 2.247, 12.441], [8.22, 1.629, 8.544], [8.846, 5.9, 9.414], [4.245, 5.121, 10.45], [4.979, 0.571, 7.509], [3.121, 4.092, 7.926], [5.507, 1.704, 14.455], [1.507, 9.779, 10.293], [1.429, 8.654, 12.954], [8.508, 2.124, 5.504], [9.824, 9.49, 11.695], [9.2, 8.319, 6.121], [1.516, 8.438, 9.303], [8.0, 7.351, 5.515], [5.619, 1.068, 9.986], [5.835, 0.018, 8.762], [9.422, 8.151, 10.904], [1.862, 1.843, 9.021], [3.276, 1.653, 5.875], [4.437, 7.689, 9.32], [8.365, 2.019, 10.081], [3.204, 5.006, 9.222], [0.495, 5.086, 10.931], [1.689, 4.854, 12.029], [8.466, 4.307, 11.419], [0.193, 7.742, 9.931], [7.012, 6.582, 7.792], [9.408, 5.488, 10.887], [3.934, 6.487, 6.413], [2.934, 7.882, 9.869], [9.583, 1.3, 7.74], [5.411, 6.386, 5.719], [4.66, 1.943, 6.693], [0.157, 7.94, 5.472], [6.974, 6.236, 6.19], [1.31, 0.703, 12.426], [3.199, 1.914, 9.92], [8.397, 2.701, 11.548], [1.915, 0.639, 7.929], [9.534, 1.0, 6.137], [1.792, 3.168, 8.058], [2.84, 7.321, 5.554], [8.152, 7.243, 8.752], [7.395, 0.229, 8.356], [2.162, 9.77, 5.668], [4.149, 7.168, 7.855], [7.429, 4.682, 5.872], [3.195, 5.057, 6.638], [1.643, 8.293, 6.051], [4.56, 2.044, 12.172], [5.098, 6.507, 10.244], [9.048, 9.944, 5.87], [7.467, 2.858, 7.786], [9.234, 6.827, 11.828], [5.132, 3.762, 10.399], [5.741, 2.642, 13.132], [4.41, 3.12, 7.782], [1.981, 0.748, 6.284], [4.633, 2.198, 10.576], [0.695, 1.938, 10.135], [5.366, 9.027, 9.205], [1.691, 3.262, 12.289], [7.337, 3.072, 6.178], [9.196, 7.953, 7.724], [1.437, 8.235, 7.648], [0.95, 9.753, 11.85], [2.823, 2.748, 17.322], [2.445, 5.424, 17.504], [2.432, -0.075, 22.777], [0.679, 6.323, 23.201], [1.153, 2.102, 15.723], [2.435, 9.171, 21.193], [4.125, -0.023, 19.124], [5.933, 9.179, 21.189], [9.431, -0.074, 22.775], [5.932, 6.652, 21.39], [9.248, 9.108, 19.077], [5.932, -0.072, 22.774], [7.618, 8.341, 15.72], [6.042, 2.739, 17.664], [5.932, 1.402, 21.384], [0.384, 0.384, 16.33], [7.683, 7.765, 21.673], [7.683, 3.883, 23.146], [5.932, 5.178, 22.778], [0.684, 2.511, 21.675], [4.183, 3.882, 23.15], [4.14, 2.696, 19.526], [7.469, 6.778, 17.43], [7.755, 1.416, 18.078], [5.793, 5.504, 17.406], [0.713, 7.362, 14.88], [5.774, 8.021, 17.576], [7.858, 5.262, 18.85], [0.682, 3.881, 23.146], [9.433, 6.647, 21.38], [2.451, 7.953, 17.604], [7.685, 6.325, 23.2], [9.45, 7.634, 17.661], [7.683, 2.515, 21.672], [2.432, 6.644, 21.387], [7.684, -0.029, 19.516], [4.181, 7.763, 21.677], [9.56, 3.96, 18.912], [7.682, 9.133, 23.148], [0.681, 9.13, 23.144], [7.735, 2.789, 19.588], [2.432, 1.394, 21.386], [4.165, 7.971, 19.544], [4.207, 5.21, 19.34], [4.18, 6.324, 23.205], [4.128, 6.625, 17.878], [9.433, 1.397, 21.386], [10.129, 5.109, 17.078], [7.59, 7.951, 19.429], [2.411, 4.029, 19.052], [4.182, 2.514, 21.675], [5.932, 9.353, 19.077], [9.201, 2.633, 17.471], [2.46, 9.286, 19.086], [2.432, 5.174, 22.779], [5.932, 3.93, 21.191], [4.182, 1.074, 23.201], [4.184, 9.132, 23.15], [4.449, 1.517, 17.904], [7.681, 1.076, 23.199], [9.43, 9.174, 21.19], [0.748, 2.839, 19.511], [6.051, 4.233, 19.027], [9.433, 3.924, 21.189], [0.682, 1.072, 23.204], [0.689, 5.383, 19.365], [0.792, 6.665, 17.892], [0.662, 8.212, 19.506], [9.432, 5.177, 22.772], [10.134, 5.247, 14.717], [0.683, 7.76, 21.672], [2.434, 3.923, 21.194], [8.447, 9.217, 15.376], [9.314, -0.007, 17.623], [1.438, 5.764, 13.318], [3.392, 2.674, 15.045], [4.968, 5.62, 14.522], [9.277, 10.115, 15.036], [8.111, 5.602, 15.925], [1.523, 0.061, 17.901], [9.408, 5.291, 15.9], [5.717, 4.217, 13.368], [3.988, 0.605, 15.92], [2.377, 2.542, 16.023], [4.112, 7.027, 15.643], [1.188, 8.555, 14.33], [4.298, 1.651, 15.053], [1.408, 9.581, 15.176], [0.563, 6.116, 14.283], [6.095, 0.252, 17.565], [4.27, 9.067, 15.625]]}, "run_times": ["melt and quench of 2 cells with the learned potential PET-MAD, 64 runs (163 atoms): 2,008 to 6,392 s each on 4 vCPUs (AMD EPYC, Intel Xeon).", "r²SCAN relaxation, 120 runs (163 atoms): 135 to 1,587 s each on 16 vCPUs (AMD EPYC, Intel Xeon).", "HSE06 single point, 3 runs (163 atoms): 745 to 1,022 s each on 16 vCPUs (Intel Xeon)."]}